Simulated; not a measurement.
{"formula": "Ti3Cu4", "space_group": "I4/mmm", "property": "altermagnetism and spin splitting", "method": {"name": "r²SCAN", "program": "dft", "known_error": "Its classing of a given order agreed with a second analysis for all 137 antiferromagnets in our tests, so it is as sure as the calculated order and structure."}, "notes": ["The remaining notes are on the crystal's structure and ground state.", "r²SCAN can give a metal moments that are too large, or that the real one lacks, and can choose the wrong order."], "caution": "The crystal's structure or ground state is in some doubt; see the notes after the results.", "structure": {"cell": {"a": 3.113, "c": 19.793}, "sites": [["Ti", "2a", 0, 0, 0], ["Ti", "4e", 0, 0, 0.293], ["Cu", "4e", 0, 0, 0.1342], ["Cu", "4e", 0, 0, 0.4295]], "relaxed_in": "r²SCAN", "starting_structure": "a measured one from the Crystallography Open Database"}, "values": {"is_altermagnet": false, "largest_spin_moment_within_a_sphere_μB": 0.38}, "measured": ["Measured: ordered moment 0.17 μB (single crystal, for Ti, 5 K, single-crystal neutron diffraction)."], "ground_state": {"method": "r²SCAN", "program": "dft", "energy_above_hull_meV_per_atom": 0, "magnetic_order": "antiferromagnetic", "kind_of_order_is_decided_in_this_method": false}, "notes_on_the_results": {"notes": ["In the calculated order, spins are parallel out to 9.84 Å, and opposed in all of the Ti1–Ti1 pairs at 10.14 Å and in all at 11.05 Å. An element's sites are numbered as they come in the structure. The real crystal's pattern can be another.", "It isn't an altermagnet, since a translation takes one spin's atoms to the other's, which makes the two spins' bands the same at every k-point. None of the orders that were searched is one.", "The remaining notes are on the crystal's structure and ground state.", "The magnetic order is undecided, since the lowest states are too close to rank with confidence."]}}